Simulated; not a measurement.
{"formula": "BaCaZr2O6", "space_group": "Imm2", "property": "relaxed structure and formation energy", "method": {"name": "r²SCAN", "program": "dft", "known_error": "On oxides and halides in our tests, it missed measured formation enthalpies by 0.07 eV per atom and volumes by 1% on average. Its competing phases and elements may have used any of our builds. Put on one zero, their energies agreed within 0.13 meV per atom in nine of ten, but about one magnetic run in fifty ended in another state."}, "notes": ["A learned potential took the relaxation's first steps, and DFT finished it. No distortion of lower symmetry was looked for, except any that an order of spins or orbitals brings, so the crystal may be unstable against one.", "The hull is built from a list of measured and predicted phases of these elements, in the same method. Most of those were relaxed by a learned potential and then loosely by DFT, which in a few left the potential's cell as it was.", "In our tests the cohesive energies of 22 transition metals missed by 0.4 eV per atom on average, and a compound carries its elements' errors in proportion.", "A label such as O1 counts that element's sites, in the structure's order.", "The formation energy is relative to bcc Ba, fcc Ca, ω-Zr (lower in r²SCAN than its usual form) and O₂ molecules.", "The relaxed crystal is itself among the listed phases, one from the Materials Project.", "The gap in r²SCAN is typically 20 to 30% too narrow, by our tests."], "values": {"formation_energy_eV_per_atom": -3.551, "energy_above_hull_meV_per_atom": 44, "cohesive_energy_eV_per_atom": 6.81, "band_gap_eV": 4.26, "gap_is_direct": false, "least_direct_gap_eV": 4.3, "density_g_per_cm3": 5.42, "volume_Å3_per_atom": 13.98, "magnetic_order": "none", "dimensions_of_bonding": 3, "is_polar": true, "nearest_neighbours_Å": {"Zr–O": 2.08, "Ca–O": 2.44, "Ba–O": 2.58}, "neighbours": {"Ba": "11 O at 2.58 to 3.09 Å [1 more O at 3.24 Å]", "Ca": "7 O (1 at 2.44, 4 at 2.47 and 2 at 2.98 Å) [5 more O at 3.35 to 3.39 Å]", "Zr": "6 O at 2.08 to 2.13 Å [ZrO₆ octahedron, angles 80 to 97°]", "O1": "2 Zr at 2.08 Å (161° apart), 1 Ba at 2.58 Å and 2 Ca at 2.98 Å", "O2": "2 Zr at 2.13 Å (146° apart), 1 Ca at 2.44 Å and 2 Ba at 3.00 Å", "O3": "2 Zr at 2.09 and 2.12 Å (158° apart), 1 Ca at 2.47 Å and 2 Ba at 2.77 and 3.09 Å"}, "shortest_distances_of_other_pairs_Å": {"Ca–Zr": 3.44, "Ba–Zr": 3.54}, "lowest_mixture_of_other_formulas": [{"formula": "BaZrO3", "space_group": "Pm-3m", "share_of_atoms": 0.5, "formation_energy_eV_per_atom": -3.596, "structure_is_from": "the Materials Project"}, {"formula": "CaZrO3", "space_group": "Pnma", "share_of_atoms": 0.5, "formation_energy_eV_per_atom": -3.595, "structure_is_from": "the Materials Project"}], "energy_above_that_mixture_meV_per_atom": 44}, "structure": {"cell": {"a": 5.873, "b": 8.176, "c": 5.823}, "sites": [["Ba", "2a", 0, 0, 0], ["Ca", "2b", 0, 0.5, 0.0279], ["Zr", "4d", 0, 0.2506, 0.5037], ["O", "2a", 0, 0, 0.4438], ["O", "2b", 0, 0.5, 0.6095], ["O", "8e", 0.2332, 0.2955, 0.2328]], "relaxed_in": "r²SCAN", "before_relaxation": {"source": "a calculated one from the Materials Project", "space_group": "Imm2", "cell": {"a": 5.956, "b": 8.269, "c": 5.876}, "sites": [["Ba", "2a", 0, 0, 0], ["Ca", "2b", 0, 0.5, 0.0308], ["Zr", "4d", 0, 0.2514, 0.5031], ["O", "2a", 0, 0, 0.4448], ["O", "2b", 0, 0.5, 0.6113], ["O", "8e", 0.2323, 0.2957, 0.2321]]}}, "notes_on_the_results": {"notes": ["Through its 11 O, Ba shares faces with 6 Zr, edges with 6 Ca and 2 Zr, and corners with 10 Ba. Through its 7 O, Ca shares edges with 6 Ba and 6 Zr, and corners with 2 Ca and 2 Zr. Through its 6 O, Zr shares faces with 3 Ba, edges with 1 Ba and 3 Ca, and corners with 1 Ca and 6 Zr (Zr–O–Zr 146 to 161°).", "Learned potentials relaxed some other structures of this formula and put them higher, and DFT didn't calculate them, so one may still be lower. The nearest are in space groups Cmmm and P4/mmm, and are estimated to lie about 35 and 55 meV per atom higher.", "No moments survive from a start with parallel spins.", "The band gap is indirect, from the zone-boundary point k = (0, 1, 0) to Γ. The least direct gap lies at Γ. Here k is in the reciprocal axes of the conventional cell."]}, "run_times": {"relaxation_and_ground_state": ["The learned potential PET-MAD, first guess at the structure, which DFT may not use (10 atoms): 14 s on 4 vCPUs (Intel Xeon).", "r²SCAN single point, 2 runs (10 atoms): 8 s (4×4×4 k-mesh, spin-polarised) and 8 s (300 k-points) on 4 vCPUs (AMD EPYC).", "r²SCAN relaxation (10 atoms, 4×4×4 k-mesh, 5 steps): 8 s on 4 vCPUs (AMD EPYC).", "r²SCAN single point with band energies, 2 runs (10 atoms, 4×4×4 k-mesh): 8 s (bands at 16 k-points) and 19 s (bands at 92 k-points) on 4 vCPUs (AMD EPYC).", "Together these used 4.3 vCPU-minutes."]}}